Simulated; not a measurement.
{"formula": "MgW4O12", "space_group": "P1", "property": "relaxed structure and formation energy", "method": {"name": "r²SCAN+U (U = 3 eV on W)", "program": "dft", "known_error": "On oxides and halides with a U in our tests, it missed measured formation enthalpies by 0.03 eV per atom and volumes by 1% on average. Its competing phases and elements may have used any of our builds. Put on one zero, their energies agreed within 0.13 meV per atom in nine of ten, but about one magnetic run in fifty ended in another state."}, "notes": ["The values with spin–orbit coupling rest on a further run, with no atom moved and the spins started along c. All the others leave it out.", "The hull is built from a list of measured and predicted phases of these elements, in the same method. Most of those were relaxed by a learned potential and then loosely by DFT, which in a few left the potential's cell as it was.", "The energies of the metals with a U, and of O₂, F₂ and Cl₂, each have a shift that is fitted to measured formation enthalpies.", "The states at the Fermi level are averaged over about 0.1 eV.", "A label such as Mg1 counts that element's sites, in the structure's order.", "The formation energy is relative to hcp Mg, W's fitted energy and O₂'s fitted energy.", "The formation energy isn't corrected for spin–orbit coupling.", "The magnetic orders were compared without spin–orbit coupling, which is strong on W, and can change which is lowest.", "r²SCAN+U can choose the wrong magnetic order, or give one to a crystal that really has none.", "A U can give moments to a compound with one d electron that really has none, as it does the metal SrVO₃, and VO₂, whose ions really pair."], "caution": "Some of these results are doubtful; see the notes after them.", "structure": {"cell": {"a": 7.53, "b": 7.425, "c": 8.438, "alpha": 89.91, "beta": 63.54, "gamma": 90.1}, "sites": [["Mg", "1a", 0.0205, 0.033, 0.0024], ["Mg", "1a", 0.5216, 0.9915, 0.9997], ["W", "1a", 0.135, 0.809, 0.2715], ["W", "1a", 0.1517, 0.3132, 0.2429], ["W", "1a", 0.3869, 0.7837, 0.7588], ["W", "1a", 0.4084, 0.2889, 0.7383], ["W", "1a", 0.6375, 0.7978, 0.2682], ["W", "1a", 0.6436, 0.3023, 0.2456], ["W", "1a", 0.8963, 0.7749, 0.763], ["W", "1a", 0.8976, 0.2801, 0.7365], ["O", "1a", 0.0208, 0.7494, 0.5039], ["O", "1a", 0.0237, 0.3436, 0.4967], ["O", "1a", 0.1285, 0.5557, 0.206], ["O", "1a", 0.1382, 0.2467, 0.7668], ["O", "1a", 0.1386, 0.8648, 0.766], ["O", "1a", 0.1614, 0.055, 0.3009], ["O", "1a", 0.2589, 0.8765, 0.0099], ["O", "1a", 0.2975, 0.236, 0.0008], ["O", "1a", 0.3322, 0.5447, 0.7977], ["O", "1a", 0.3975, 0.3472, 0.2468], ["O", "1a", 0.4063, 0.7766, 0.2268], ["O", "1a", 0.4631, 0.0483, 0.7082], ["O", "1a", 0.5162, 0.752, 0.5047], ["O", "1a", 0.5222, 0.3392, 0.4966], ["O", "1a", 0.5808, 0.0527, 0.2947], ["O", "1a", 0.6242, 0.7811, 0.7952], ["O", "1a", 0.651, 0.3444, 0.7429], ["O", "1a", 0.7049, 0.5536, 0.2084], ["O", "1a", 0.7466, 0.2342, 0.9946], ["O", "1a", 0.776, 0.8774, 0.0055], ["O", "1a", 0.8769, 0.0458, 0.6992], ["O", "1a", 0.8939, 0.8545, 0.2535], ["O", "1a", 0.9118, 0.2511, 0.2181], ["O", "1a", 0.9164, 0.5423, 0.8014]], "relaxed_in": "r²SCAN+U (U = 3 eV on W)", "before_relaxation": {"source": "a calculated one from the Materials Project", "space_group": "P1", "cell": {"a": 3.906, "b": 7.632, "c": 7.736, "alpha": 90.11, "beta": 90.15, "gamma": 91.38}, "sites": [["Mg", "1a", 0, 0, 0], ["W", "1a", 0.4153, 0.297, 0.7537], ["W", "1a", 0.4431, 0.2901, 0.2619], ["W", "1a", 0.4678, 0.797, 0.7536], ["W", "1a", 0.4697, 0.7872, 0.2598], ["O", "1a", 0.3852, 0.2258, 0.0118], ["O", "1a", 0.4197, 0.348, 0.4958], ["O", "1a", 0.4407, 0.048, 0.3066], ["O", "1a", 0.4433, 0.5572, 0.7984], ["O", "1a", 0.444, 0.5501, 0.2029], ["O", "1a", 0.4561, 0.0493, 0.705], ["O", "1a", 0.4691, 0.7511, 0.4947], ["O", "1a", 0.4766, 0.8743, 0.0142], ["O", "1a", 0.9264, 0.2967, 0.2454], ["O", "1a", 0.9258, 0.3005, 0.7644], ["O", "1a", 0.9626, 0.8165, 0.2337], ["O", "1a", 0.9654, 0.8341, 0.7901]]}}, "values": {"formation_energy_eV_per_atom": -2.22, "energy_above_hull_meV_per_atom": 97, "band_gap_eV": 0.0, "states_at_fermi_level_per_eV_per_atom": 0.09, "unenhanced_sommerfeld_coefficient_mJ_per_K2_per_mol_of_atoms": 0.22, "density_g_per_cm3": 7.48, "volume_Å3_per_atom": 12.42, "magnetic_order": "ferrimagnetic", "kind_of_order_is_decided_in_this_method": true, "net_moment_μB_per_formula_unit": 0.54, "band_gap_with_spin_orbit_eV": 0.0, "dimensions_of_bonding": 3, "is_polar": true, "nearest_neighbours_Å": {"W–O": 1.78, "Mg–O": 2.12}, "neighbours": {"Mg1": "8 O at 2.16 to 2.57 Å [MgO₈ cube]", "Mg2": "10 O at 2.12 to 2.81 Å [2 more O at 3.24 to 3.26 Å]", "W1, W2, W4, W5, W6 and W8": "6 O at 1.79 to 2.07 Å [WO₆ octahedron, uneven bonds, angles 80 to 100°]", "W3 and W7": "6 O at 1.78 to 2.10 Å [WO₆ octahedron, uneven bonds, angles 80 to 103°]", "O1, O2, O3, O9, O10, O13, O14, O17 and O18": "2 W at 1.81 to 1.98 Å (150 to 162° apart)", "O4, O5, O11, O16, O22 and O23": "2 W at 1.92 to 1.97 Å (142 to 165° apart) and 1 Mg at 2.18 to 2.38 Å", "O6, O12 and O15": "2 W at 1.83 to 2.04 Å (153 to 155° apart) and 1 Mg at 2.72 to 2.81 Å", "O7 and O20": "2 W at 1.99 to 2.07 Å and 2 Mg at 2.12 to 2.17 Å", "O8 and O19": "2 W at 1.93 to 2.03 Å (150 to 153° apart) and 2 Mg at 2.46 to 2.57 Å", "O21": "2 W at 1.79 and 2.10 Å (150° apart) and 1 Mg at 2.77 Å", "O24": "2 W at 1.78 and 2.04 Å (149° apart)"}, "shortest_distances_of_other_pairs_Å": {"Mg–W": 3.06, "W–W": 3.68, "Mg–Mg": 3.78}, "lowest_mixture_of_other_formulas": [{"formula": "W17O47", "space_group": "P2/m", "share_of_atoms": 0.579, "formation_energy_eV_per_atom": -2.182, "structure_is_from": "the Materials Project"}, {"formula": "MgWO4", "space_group": "P2/c", "share_of_atoms": 0.353, "formation_energy_eV_per_atom": -2.603, "structure_is_from": "the Materials Project"}, {"formula": "WO2", "space_group": "P4_2/mnm", "share_of_atoms": 0.068, "formation_energy_eV_per_atom": -1.988, "structure_is_from": "the Materials Project"}], "energy_above_that_mixture_meV_per_atom": 97}, "notes_on_the_results": {"notes": ["DFT reaches this structure both by itself and after a learned potential has taken the relaxation's first steps. No distortion of lower symmetry was looked for, except any that an order of spins or orbitals brings, so the crystal may be unstable against one.", "The crystal's structure is within 0.1 Å of space group Cm.", "The crystal's relaxation began in space group P1 with 17 atoms in the primitive cell, and didn't keep that symmetry.", "Through its 8 O, Mg1 shares edges with 2 Mg and 8 W. Through its 10 O, Mg2 shares faces with 4 W, and edges with 2 Mg and 4 W. Through its 6 O, each W shares a face with 0 to 1 Mg, edges with 1 to 2 Mg, and corners with 6 W (W–O–W 141 to 165°).", "Another structure of this formula, one from the Materials Project in space group Pm, lies 18 meV per atom below the crystal. That structure has a formation energy of −2.239 eV per atom and 12.1 Å³ per atom, and is listed with 17 atoms in its primitive cell. On its own mesh of k-points, that structure's gap is zero in r²SCAN+U (a full calculation may find another magnetic order, and a gap that differs by about 1 eV).", "Occupations of the d shells' natural orbitals, out of 1 for each spin, with U = 3 eV on W: W4, majority 0.46, 0.43, 0.38, 0.36, 0.32 and minority 0.37 × 2, 0.35, 0.30, 0.29; W8, majority 0.44, 0.39, 0.37, 0.34, 0.33 and minority 0.38 × 2, 0.36, 0.32, 0.31; W6, majority 0.46, 0.42, 0.41, 0.36 × 2 and minority 0.37, 0.36, 0.33, 0.32, 0.27; W2, majority 0.43, 0.41, 0.38, 0.36, 0.33 and minority 0.38, 0.37, 0.35, 0.34, 0.30. Other sites are left out.", "The electrons with a U may settle in several states, and this is the lowest that a search found in this cell.", "Its Fermi level lies about 1.1 eV above a gap of about 1.5 eV, with 4 electrons between them for every 34 atoms.", "Its states at the Fermi level have no value with spin–orbit coupling, since the ground state and the further runs with it and without it don't all have the same net moment, which may or may not be the coupling's doing.", "The crystal comes out as a metal with its U, which suits insulators: a U favours moments, and an order of charges or orbitals that would open a gap can be missed."]}, "run_times": {"relaxation_and_ground_state": ["The learned potential PET-MAD, first guess at the structure, which DFT may not use (17 atoms): 15 s on 4 vCPUs (Intel Xeon).", "r²SCAN+U single point, 70 runs (spin-polarised): from 8 s (17 atoms, 80 k-points, light settings) to 7.1 min (34 atoms, 240 k-points) on 16 vCPUs, summing to 33 min.", "r²SCAN+U single point (17 atoms, 80 k-points, light settings): 16 s on 4 vCPUs (AMD EPYC).", "r²SCAN+U search for the lowest filling of the orbitals, 3 runs (spin-polarised, light settings): from 31 s (34 atoms, 8 k-points) to 3.3 min (17 atoms, 12 k-points) on 4 vCPUs, summing to 5.5 min.", "r²SCAN+U relaxation, 18 runs: from 33 s (17 atoms, 180 k-points, 9 steps) to 8.7 min (34 atoms, 240 k-points, spin-polarised, 10 steps) on 16 vCPUs, summing to 59 min.", "r²SCAN+U single point, 2 runs (34 atoms, spin-polarised, light settings): 51 s (40 k-points) and 84 s (48 k-points) on 16 vCPUs (AMD EPYC).", "r²SCAN+U single point with band energies (34 atoms, 240 k-points, bands at 314 k-points, spin-polarised): 5.1 min on 16 vCPUs (AMD EPYC).", "r²SCAN+U single point with density of states (34 atoms, 48 k-points, 384-point k-mesh for the density of states, spin-polarised): 75 s on 16 vCPUs (AMD EPYC).", "r²SCAN+U+SOC single point with density of states (34 atoms, 48 k-points, 384-point k-mesh for the density of states): 5.8 min on 16 vCPUs (AMD EPYC).", "Together these used 29 vCPU-hours."]}}